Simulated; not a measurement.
{"formula": "C26H22N4O2", "space_group": "P-1", "property": "effective masses", "method": {"name": "r²SCAN+rVV10 without spin–orbit coupling or phonons, as the bare bands' conductivity masses, averaged over each edge's carriers at 300 K", "program": "The DFT code and BoltzTraP2 26.3.1"}, "notes": ["A carrier's mass is the harmonic mean over directions.", "The distance to the next band is the least at one k-point, among the states within 0.1 eV of the edge.", "A density-of-states mass gives the effective density of states at 300 K, and can lie under the conductivity mass where a band isn't parabolic.", "Values are capped at 50 mₑ. A heavier mass is only rough, and the interpolation's noise can make it far too light.", "Coordinates of k are in the reciprocal axes of the conventional cell.", "The remaining notes are on the crystal's structure and ground state.", "In a crystal of molecules, the gap in r²SCAN+rVV10 was typically 35 to 45% narrower than by G₀W₀ in our tests."], "values": {"electron_mass_mₑ": 9.4, "electron_masses_by_direction_mₑ": {"at 12° from [111]": 5.5, "at 12° from [1−10]": 13, "at 7° from [11−1]": 17}, "electron_density_of_states_mass_mₑ": 7.5, "effective_density_of_conduction_states_at_300_K_per_cm3": 5.2e+20, "conduction_bottom_at": "zone-boundary point k = (0.5, 0.5, −0.5)", "distance_to_the_next_conduction_band_eV": 0.0, "hole_mass_mₑ": "over 50", "hole_masses_by_direction_mₑ": {"at 18° from [011]": "over 50", "at 15° from [1−11]": "over 50", "at 17° from the normal to the bc plane": "over 50"}, "hole_density_of_states_mass_mₑ": 22, "effective_density_of_valence_states_at_300_K_per_cm3": 2.6e+21, "valence_top_at": "near k = (0.36, 0.31, −0.67)", "distance_to_the_next_valence_band_eV": 1.49}, "structure": {"cell": {"a": 7.784, "b": 8.266, "c": 9.043, "alpha": 111.02, "beta": 109.57, "gamma": 95.57}, "sites": [["C", "2i", 0.033, 0.2215, 0.4714], ["C", "2i", 0.0622, 0.3497, 0.0139], ["C", "2i", 0.1181, 0.0976, 0.3895], ["C", "2i", 0.1271, 0.3212, 0.6496], ["C", "2i", 0.1266, 0.6658, 0.0803], ["C", "2i", 0.1518, 0.7598, 0.6273], ["C", "2i", 0.1883, 0.5177, 0.0943], ["C", "2i", 0.2147, 0.8078, 0.8048], ["C", "2i", 0.2736, 0.699, 0.5479], ["C", "2i", 0.2888, 0.0791, 0.4875], ["C", "2i", 0.2975, 0.2922, 0.7355], ["C", "2i", 0.3934, 0.7966, 0.8938], ["C", "2i", 0.4507, 0.6952, 0.648], ["H", "2i", 0.0507, 0.0136, 0.252], ["H", "2i", 0.0711, 0.421, 0.7221], ["H", "2i", 0.1256, 0.8531, 0.8731], ["H", "2i", 0.2264, 0.7951, 0.144], ["H", "2i", 0.2566, 0.2273, 0.08], ["H", "2i", 0.2343, 0.6615, 0.4111], ["H", "2i", 0.3356, 0.5335, 0.1686], ["H", "2i", 0.3559, 0.9826, 0.4252], ["H", "2i", 0.3714, 0.3686, 0.8743], ["H", "2i", 0.4461, 0.8335, 0.032], ["H", "2i", 0.4492, 0.3451, 0.409], ["O", "2i", 0.1153, 0.2014, 0.0235], ["N", "2i", 0.3798, 0.1738, 0.6582], ["N", "2i", 0.4884, 0.256, 0.1817]], "relaxed_in": "r²SCAN+rVV10", "starting_structure": "a measured one from the Crystallography Open Database"}, "ground_state": {"method": "r²SCAN+rVV10", "program": "dft", "energy_above_hull_meV_per_atom": 203, "magnetic_order": "none"}, "notes_on_the_results": {"notes": ["The valence band comes within 0.02 eV of its top at the zone-boundary point k = (0.5, 0.5, −0.5) too.", "Holes, whose edge lies at a point near k = (0.36, 0.31, −0.67): 99 mₑ at 18° from [011], 200 at 15° from [1−11] and 520 at 17° from the normal to the bc plane, with a harmonic mean of 180. Their band comes within 0.02 eV of that edge at the zone-boundary point k = (0.5, 0.5, −0.5), where the gap counts as direct. Their density-of-states mass, with all bands and valleys, is 22.2 mₑ. At the edge's own wavevector, the next band lies 1.56 eV lower. Among the states within 0.1 eV of the edge, that vertical distance falls to about 1.49 eV.", "The remaining notes are on the crystal's structure and ground state.", "Its volume ends 6% smaller than in the measured structure from which it began. The calculation leaves out thermal and zero-point expansion."], "on_the_method": {"known_error": "We have no test on crystals of molecules or on bands as narrow as its electrons' and holes', whose masses depend strongly on the functional, and whose real carriers often hop as small polarons."}}, "run_times": {"this_property": ["r²SCAN+rVV10 single point with band energies, 5 runs (54 atoms, 3×3×3 k-mesh): from 7 s (bands at 1 k-point) to 53 s (bands at 320 k-points) on 16 vCPUs (AMD EPYC), summing to 2.2 min.", "BoltzTraP2, band interpolation and Boltzmann transport (54 atoms, 3 bands, 323 irreducible k-points): 2 s on 4 vCPUs (AMD EPYC).", "Together these used 35 vCPU-minutes."]}}